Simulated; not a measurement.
{"formula": "Ga5O7(OH)", "space_group": "P6_3mc", "property": "phonon spectrum", "method": {"name": "harmonic phonons by finite displacements in r²SCAN", "program": "The DFT code for the forces and phonopy 4.13 for the interpolation, with our own scripts for the force constants and sums", "known_error": "In our tests of r²SCAN on insulators without moments, the highest optical frequency at Γ, without any longitudinal shift, was typically 1.3% from the measured one (91 crystals) and the entropy at 298 K 1.2% (62), with nine in ten within about 6 and 4%, but one soft polar mode was 30% too low."}, "notes": ["The force constants are from frozen waves at 4 distinct wavevectors, on a superlattice that is at least 11 Å across.", "The LO–TO splitting is from Born charges and ε∞ found by perturbation theory with r²SCAN.", "The sums over the modes are given whether or not the crystal survives to each temperature, and leave out anharmonicity and thermal expansion.", "An instability between the calculated wavevectors could be missed, as could a weak one to a uniform strain.", "The Debye temperature is that of a Debye spectrum with the same mean frequency, and can lie far from the usual one, which rests on the sound waves.", "The dispersion's lines are in the reciprocal axes of the conventional cell, and run from Γ up to the wave that doubles the primitive cell. A point with * is interpolated, which is least sure for the lowest branches, and can make a real mode imaginary. At ζ = 0 the longitudinal modes have their shift for that direction.", "The remaining notes are on the crystal's structure and ground state.", "The gap in r²SCAN is typically 20 to 30% too narrow, by our tests."], "values": {"has_imaginary_modes": false, "highest_frequency_cm-1": 3564, "optical_frequencies_at_gamma_cm-1": [87, 87, 138, 138, 143, 143, 146, 146, 165, 165, 168, 185, 185, 190, 190, 193, 199, 199, 217, 231, 231, 240, 253, 283, 283, 312, 312, 329, 334, 334, 338, 345, 345, 349, 354, 357, 357, 390, 390, 394, 412, 420, 420, 439, 439, 451, 451, 454, 454, 465, 469, 469, 502, 510, 519, 523, 561, 561, 575, 575, 582, 589, 589, 592, 592, 596, 644, 644, 646, 646, 666, 711, 718, 735, 751, 752, 752, 760, 760, 3546, 3564], "frequencies_at_zone_boundary_cm-1": {"A": [54, 54, 54, 54, 122, 122, 138, 138, 151, 151, 151, 151, 169, 169, 169, 169, 193, 193, 194, 194, 194, 194, 253, 253, 253, 253, 279, 279, 325, 325, 325, 325, 342, 342, 353, 353, 353, 353, 357, 357, 409, 409, 409, 409, 420, 420, 444, 444, 444, 444, 462, 462, 462, 462, 501, 501, 515, 515, 564, 564, 564, 564, 576, 576, 595, 595, 595, 595, 644, 644, 644, 644, 649, 649, 722, 722, 755, 755, 756, 756, 756, 756, 3563, 3563], "M": [93, 113, 118, 121, 122, 138, 142, 146, 148, 153, 169, 172, 178, 190, 198, 207, 212, 216, 217, 220, 223, 244, 247, 252, 254, 260, 264, 265, 276, 289, 294, 294, 317, 327, 342, 361, 364, 365, 371, 390, 392, 392, 397, 415, 420, 441, 443, 447, 451, 453, 454, 462, 466, 473, 511, 536, 538, 544, 551, 556, 568, 570, 577, 582, 596, 599, 611, 615, 618, 623, 657, 664, 665, 682, 691, 704, 735, 737, 758, 763, 779, 805, 3544, 3555], "L": [109, 109, 119, 119, 128, 128, 134, 134, 156, 156, 180, 180, 182, 182, 196, 196, 214, 214, 217, 217, 232, 232, 253, 253, 257, 257, 276, 276, 285, 285, 289, 289, 322, 322, 351, 351, 366, 366, 380, 380, 392, 392, 404, 404, 426, 426, 447, 447, 454, 454, 461, 461, 464, 464, 528, 528, 536, 536, 558, 558, 561, 561, 582, 582, 607, 607, 609, 609, 620, 620, 656, 656, 675, 675, 697, 697, 735, 735, 760, 760, 792, 792, 3550, 3550]}, "dispersion_cm-1": {"(ζ, 0, 0)": {"ζ = 0": [0, 0, 0, 87, 87, 138, 139, 143, 143, 146, 148, 165, 165, 168, 185, 185, 190, 190, 193, 199, 200, 217, 231, 231, 240, 253, 283, 287, 312, 318, 329, 334, 334, 338, 345, 349, 354, 357, 357, 370, 390, 394, 394, 412, 420, 420, 439, 451, 451, 454, 454, 465, 468, 469, 502, 510, 519, 523, 542, 561, 563, 575, 575, 582, 589, 589, 592, 596, 644, 644, 646, 646, 665, 666, 711, 718, 735, 751, 752, 760, 760, 809, 3546, 3564], "ζ = 1/4*": [51, 65, 102, 123, 128, 136, 142, 143, 148, 150, 156, 159, 168, 180, 184, 189, 198, 199, 202, 203, 216, 221, 234, 238, 246, 260, 276, 287, 293, 311, 316, 319, 332, 333, 341, 350, 359, 363, 374, 379, 383, 388, 402, 411, 420, 430, 442, 446, 449, 450, 452, 462, 470, 473, 513, 525, 526, 528, 558, 558, 564, 570, 574, 576, 588, 595, 596, 608, 636, 639, 648, 652, 670, 673, 701, 713, 735, 739, 755, 761, 774, 807, 3545, 3559], "ζ = 1/2": [93, 113, 118, 121, 122, 138, 142, 146, 148, 153, 169, 172, 178, 190, 198, 207, 212, 216, 217, 220, 223, 244, 247, 252, 254, 260, 264, 265, 276, 289, 294, 294, 317, 327, 342, 361, 364, 365, 371, 390, 392, 392, 397, 415, 420, 441, 443, 447, 451, 453, 454, 462, 466, 473, 511, 536, 538, 544, 551, 556, 568, 570, 577, 582, 596, 599, 611, 615, 618, 623, 657, 664, 665, 682, 691, 704, 735, 737, 758, 763, 779, 805, 3544, 3555]}, "(ζ, ζ, 0)": {"ζ = 0": [0, 0, 0, 87, 87, 138, 139, 143, 143, 146, 148, 165, 165, 168, 185, 185, 190, 190, 193, 199, 200, 217, 231, 231, 240, 253, 283, 287, 312, 318, 329, 334, 334, 338, 345, 349, 354, 357, 357, 370, 390, 394, 394, 412, 420, 420, 439, 451, 451, 454, 454, 465, 468, 469, 502, 510, 519, 523, 542, 561, 563, 575, 575, 582, 589, 589, 592, 596, 644, 644, 646, 646, 665, 666, 711, 718, 735, 751, 752, 760, 760, 809, 3546, 3564], "ζ = 1/3*": [109, 109, 127, 135, 135, 140, 147, 155, 155, 164, 174, 174, 176, 188, 188, 202, 202, 213, 213, 213, 245, 245, 246, 260, 260, 264, 267, 267, 275, 284, 288, 288, 318, 318, 351, 358, 358, 366, 372, 374, 374, 410, 410, 435, 436, 436, 442, 442, 443, 444, 458, 458, 477, 480, 501, 501, 540, 551, 564, 565, 571, 571, 586, 586, 597, 602, 602, 611, 619, 619, 661, 661, 676, 676, 686, 700, 730, 730, 772, 772, 787, 787, 3544, 3554], "ζ = 1/2": [93, 113, 118, 121, 122, 138, 142, 146, 148, 153, 169, 172, 178, 190, 198, 207, 212, 216, 217, 220, 223, 244, 247, 252, 254, 260, 264, 265, 276, 289, 294, 294, 317, 327, 342, 361, 364, 365, 371, 390, 392, 392, 397, 415, 420, 441, 443, 447, 451, 453, 454, 462, 466, 473, 511, 536, 538, 544, 551, 556, 568, 570, 577, 582, 596, 599, 611, 615, 618, 623, 657, 664, 665, 682, 691, 704, 735, 737, 758, 763, 779, 805, 3544, 3555]}, "(0, 0, ζ)": {"ζ = 0": [0, 0, 0, 87, 87, 138, 139, 143, 143, 146, 146, 165, 165, 168, 185, 185, 190, 190, 194, 199, 199, 217, 231, 231, 253, 283, 283, 283, 312, 312, 329, 334, 334, 345, 345, 349, 354, 357, 357, 370, 390, 390, 412, 420, 420, 426, 439, 439, 451, 451, 454, 454, 469, 469, 502, 502, 510, 519, 561, 561, 567, 575, 575, 582, 589, 589, 592, 592, 638, 644, 644, 646, 646, 666, 711, 731, 751, 752, 752, 759, 760, 760, 3562, 3564], "ζ = 1/4*": [28, 28, 64, 76, 76, 138, 138, 148, 148, 148, 148, 160, 164, 164, 180, 180, 191, 191, 193, 197, 197, 200, 237, 237, 266, 272, 272, 283, 318, 318, 331, 331, 333, 348, 348, 351, 351, 356, 356, 366, 397, 397, 415, 418, 418, 424, 440, 440, 448, 448, 457, 457, 467, 467, 501, 501, 511, 518, 562, 562, 570, 570, 570, 580, 592, 592, 593, 593, 641, 644, 644, 646, 646, 661, 715, 728, 753, 753, 753, 758, 759, 759, 3563, 3564], "ζ = 1/2": [54, 54, 54, 54, 122, 122, 138, 138, 151, 151, 151, 151, 169, 169, 169, 169, 193, 193, 194, 194, 194, 194, 253, 253, 253, 253, 279, 279, 325, 325, 325, 325, 342, 342, 353, 353, 353, 353, 357, 357, 409, 409, 409, 409, 420, 420, 444, 444, 444, 444, 462, 462, 462, 462, 501, 501, 515, 515, 564, 564, 564, 564, 576, 576, 595, 595, 595, 595, 644, 644, 644, 644, 649, 649, 722, 722, 755, 755, 756, 756, 756, 756, 3563, 3563]}}, "density_of_states": {"bin_width_cm-1": 200, "percent_of_modes": [20, 29, 29, 19, 0, 0, 0, 0, 0, 0, 0, 0, 0, 0, 0, 0, 0, 2]}, "mean_frequency_cm-1": 478, "mean_frequency_by_element_cm-1": {"Ga": 241, "O": 489, "H": 1585}, "debye_temperature_of_the_mean_frequency_K": 918, "widest_gap_cm-1": 2735, "branch_groups": [{"branches": 54, "range_cm-1": [0, 480], "kinetic_energy_percent": {"Ga": 53, "O": 46}}, {"branches": 28, "range_cm-1": [501, 809], "kinetic_energy_percent": {"O": 82, "H": 12}}, {"branches": 2, "range_cm-1": [3544, 3564], "kinetic_energy_percent": {"H": 94}}], "zero_point_energy_meV_per_atom": 89.0, "vibrational_free_energy_meV_per_atom": {"50 K": 89, "100 K": 88, "200 K": 82, "298 K": 69, "600 K": -4, "1000 K": -155}, "vibrational_entropy_J_per_K_mol_atoms": {"50 K": 0.6, "100 K": 3.0, "200 K": 9.6, "298 K": 15.7, "600 K": 29.9, "1000 K": 41.6}, "isochoric_heat_capacity_J_per_K_mol_atoms": {"50 K": 1.7, "100 K": 5.9, "200 K": 13.2, "298 K": 17.6, "600 K": 22.2, "1000 K": 23.6}, "isochoric_specific_heat_at_298_K_J_per_g_K": 0.515, "mean_on_site_force_constant_N_per_m": {"Ga": 301, "O": 271, "H": 255}, "rms_displacement_along_one_axis_at_298_K_Å": {"Ga": 0.062, "O": 0.07, "H": 0.167}, "rms_displacement_along_one_axis_at_0_K_Å": {"Ga": 0.036, "O": 0.051, "H": 0.144}, "rms_displacement_by_axis_at_298_K_Å": {"Ga": {"c": 0.068, "perpendicular to c": 0.059}, "O": {"c": 0.074, "perpendicular to c": 0.069}, "H": {"c": 0.092, "perpendicular to c": 0.193}}}, "structure": {"cell": {"a": 5.824, "c": 9.063}, "sites": [["Ga", "2b", "1/3", "2/3", 0], ["Ga", "2b", "1/3", "2/3", 0.3829], ["Ga", "6c", 0.1661, 0.8339, 0.6795], ["O", "2a", 0, 0, 0.0579], ["O", "2b", "1/3", "2/3", 0.7912], ["O", "6c", 0.165, 0.835, 0.2826], ["O", "6c", 0.4849, 0.5151, 0.5433], ["H", "2a", 0, 0, 0.4502]], "relaxed_in": "r²SCAN", "starting_structure": "a calculated one from the Materials Cloud three-dimensional crystals database, as copied in the data set Massive Atomic Diversity"}, "ground_state": {"method": "r²SCAN", "program": "dft", "energy_above_hull_meV_per_atom": 10, "magnetic_order": "none"}, "notes_on_the_results": {"notes": ["The optical frequencies at Γ are without the shift of the longitudinal modes, which takes none above the highest.", "The zone's boundary is listed only where a wave doubles the cell. The softest mode there has 74% of its kinetic energy on Ga and 26% on O, and moves the atoms mostly perpendicular to c. H moves furthest."]}, "run_times": {"this_property": ["r²SCAN single point (28 atoms, 144 k-points): 29 s on 4 vCPUs (AMD EPYC).", "r²SCAN single point, 83 runs: from 16 s (28 atoms, 144 k-points) to 57 s (56 atoms, 72 k-points) on 16 vCPUs, summing to 56 min.", "r²SCAN DFPT permittivity and Born charges with their ground state (28 atoms, 48 k-points, further k-points of its own for the field's response): 23 s on 16 vCPUs (AMD EPYC).", "phonopy, phonon spectrum and thermal properties from given force constants (28 atoms): 6 s on 4 vCPUs (AMD EPYC).", "phonopy, phonon density of states from given force constants (28 atoms): 3 s on 4 vCPUs (AMD EPYC).", "phonopy, phonon dispersion from given force constants (28 atoms): 2 s on 4 vCPUs (AMD EPYC).", "Together these used 15 vCPU-hours."]}}